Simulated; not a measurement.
{"formula": "Cr2MnGaN", "space_group": "Pmm2", "property": "magnetic ground state among collinear orders", "method": {"name": "r²SCAN", "program": "dft", "known_error": "On metals of V to Ni other than oxides and halides in our tests, it told rightly whether a magnet has a net moment or is an antiferromagnet in 82 of 96, made strong magnets' net moments 14% too large on average, and gave moments to 13 of 22 that have no magnetic order. Its competing phases and elements may have used any of our builds. Put on one zero, their energies agreed within 0.13 meV per atom in nine of ten, but about one magnetic run in fifty ended in another state."}, "notes": ["The moments are spins alone, and a site's is that within a sphere whose radius is about 0.4 of its atom's shortest bond.", "A label such as Cr1 counts that element's sites, in the structure's order.", "Plain r²SCAN's moments in the antiferromagnetic metals that we tested were about right where the measured ones are large, but 1 to 2 μB too high where those are about 2 μB or less. Plain r²SCAN also gives moments, small or large, to many metals that have no magnetic order.", "r²SCAN puts the magnetic metals Cr, Fe and Co too low in energy beside many of their compounds, so this crystal's energy above the hull may be too high."], "caution": "Some of these results are doubtful; see the notes after them.", "values": {"magnetic_order": "antiferromagnetic", "kind_of_order_is_decided_in_this_method": true, "net_moment_μB_per_formula_unit": 0.0, "site_moments_μB": {"Cr1": [2.36, -2.36], "Cr2": [2.44, -2.44], "Mn": [3.12, -3.12], "Ga": [0.03, -0.03]}, "list_of_orders": [{"order": "spins opposed in half of the Cr–Mn pairs at 2.81 Å, none of the Mn–Mn pairs at 3.95 Å, all of the bridged Cr–Cr pairs at 3.98 Å and all of the Mn–Mn pairs at 3.98 Å", "energy_meV_per_magnetic_atom": -139}, {"order": "the ground state's order (spins opposed in 3/4 of the Cr–Mn pairs at 2.81 Å, none of the Mn–Mn pairs at 3.95 Å, half of the bridged Cr–Cr pairs at 3.98 Å and half of the Mn–Mn pairs at 3.98 Å)", "energy_meV_per_magnetic_atom": -132}, {"order": "spins opposed in half of the Cr–Mn pairs at 2.81 Å, all of the Mn–Mn pairs at 3.95 Å, none of the bridged Cr–Cr pairs at 3.98 Å and none of the Mn–Mn pairs at 3.98 Å", "energy_meV_per_magnetic_atom": -130}, {"order": "Cr opposed to Mn (spins opposed in all of the Cr–Mn pairs at 2.81 Å, none of the Mn–Mn pairs at 3.95 Å, none of the bridged Cr–Cr pairs at 3.98 Å and none of the Mn–Mn pairs at 3.98 Å)", "energy_meV_per_magnetic_atom": -112}, {"order": "spins opposed in half of the Cr–Mn pairs at 2.81 Å, all of the Mn–Mn pairs at 3.95 Å, all of the bridged Cr–Cr pairs at 3.98 Å and all of the Mn–Mn pairs at 3.98 Å", "energy_meV_per_magnetic_atom": -99}, {"order": "parallel spins", "energy_meV_per_magnetic_atom": 0}]}, "structure": {"cell": {"a": 3.953, "b": 4.005, "c": 3.957}, "sites": [["Cr", "1a", 0, 0, 0], ["Cr", "1b", 0, 0.5, 0.4509], ["Mn", "1c", 0.5, 0, 0.537], ["Ga", "1d", 0.5, 0.5, 0.9971], ["N", "1a", 0, 0, 0.5014]], "relaxed_in": "r²SCAN", "starting_structure": "a calculated one from the Alexandria database"}, "ground_state": {"method": "r²SCAN", "program": "dft", "energy_above_hull_meV_per_atom": 73}, "notes_on_the_results": {"notes": ["By their coarse meshes of k-points, the list's energies can be several meV off.", "The crystal's relaxation began in space group P4/mmm with 5 atoms in the primitive cell, and didn't keep that symmetry.", "Spins are opposed in all of the Cr1–Cr2 pairs at 2.68 Å and in all of the Cr1–Mn pairs at 2.70 Å. The pairs that N bridges at over 140° are Mn–N–Mn at 3.95 Å (172°), all parallel; Cr–N–Cr at 3.96 Å (180°), all opposed; and Cr–N–Cr at 4.01 Å (169°), all parallel.", "This is the lowest state found from 22 collinear starts. The list's distances and energies, per Cr or Mn atom, are from rougher runs with fewer k-points, on one structure from earlier in the search, far from the final one. With the two compared states relaxed and with the full k-points, this state lies 56 meV per Cr or Mn atom below the state that parallel spins led to. The order that is lowest in the list ends 19.6 meV per Cr or Mn atom above this one. Some spins of a parallel start turned over by themselves, so there is no relaxed parallel state to compare with. The list leaves out further states, from −130 up.", "By our own fit to the orders' energies, the couplings compete. So a non-collinear order, which this search leaves out, may be lower."]}}